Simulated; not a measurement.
{"formula": "Ag3PSe4", "space_group": "Pmn2_1", "property": "band gap under pressure", "method": {"name": "r²SCAN, from cells of slightly less and more volume with the shape and atoms relaxed, at 0 K", "program": "dft", "known_error": "In our tests of r²SCAN on nine mostly stiff crystals without moments, the gap's dE/d ln V was on average 1.0 eV from the measured one and its dE/dP 7 meV per GPa, though a soft crystal's error per GPa can be many times that."}, "notes": ["The remaining notes are on the crystal's structure and ground state.", "r²SCAN puts Cu's and Ag's filled d levels too high, so such a compound's gap is typically 0.6 to 1.1 eV too narrow, and can close."], "caution": "The crystal's structure or ground state is in some doubt; see the notes after the results.", "structure": {"cell": {"a": 7.957, "b": 7.346, "c": 6.675}, "sites": [["Ag", "2a", 0, 0.1626, 0], ["Ag", "4b", 0.2045, 0.2793, 0.3771], ["P", "2a", 0, 0.7986, 0.4069], ["Se", "2a", 0, 0.0644, 0.5688], ["Se", "2a", 0, 0.811, 0.0736], ["Se", "4b", 0.225, 0.6372, 0.5024]], "relaxed_in": "r²SCAN", "starting_structure": "a calculated one from the Materials Project"}, "values": {"gap_slope_with_pressure_meV_per_GPa": 24.8, "gap_slope_with_log_volume_eV": -1.02, "least_direct_gap_slope_with_log_volume_eV": -1.99, "hydrostatic_bulk_modulus_GPa": 41.1}, "ground_state": {"method": "r²SCAN", "program": "dft", "energy_above_hull_meV_per_atom": 2, "band_gap_eV": 0.84, "magnetic_order": "none"}, "notes_on_the_results": {"notes": ["With 2% less and more volume (steps of 0.02 in ln V), and the shape and atoms relaxed, the pressure changes by +0.88 and −0.77 GPa, which is a bulk modulus of 41.1 GPa. Each 1% of volume changes a by 0.41%, b by 0.13% and c by 0.45%.", "The r²SCAN gap changes by +21 meV when squeezed and by −20 meV when stretched, so dE/d ln V is −1.02 eV and dE/dP is 24.8 meV per GPa.", "The least direct gap changes by +36 meV when squeezed and by −44 meV when stretched, so its dE/d ln V is −1.99 eV and its dE/dP is 48.4 meV per GPa.", "The remaining notes are on the crystal's structure and ground state.", "The crystal's relaxation moved far from the starting structure."]}, "run_times": {"this_property": ["r²SCAN relaxation in a fixed cell, 8 runs (16 atoms, 120 k-points): from 51 s (2 steps) to 2.7 min (6 steps) on 16 vCPUs, summing to 14 min.", "r²SCAN single point with band energies, 3 runs (16 atoms, 72 k-points): from 34 s (bands at 32 k-points) to 48 s (bands at 48 k-points) on 16 vCPUs, summing to 2.1 min.", "Together these used 4.4 vCPU-hours."]}}